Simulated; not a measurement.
{"property": "hyperfine couplings of a paramagnetic defect, as ESR and ENDOR would see them", "host": "wurtzite GaN", "formula": "GaN", "defect": "Fe on a site of Ga next to Si on a site of Ga", "symbol": "Fe_Ga–Si_Ga", "charge": 1, "spin_S": "5/2", "method": "Every coupling is calculated by DFT, and not measured, in the plane-wave PAW program VASP 6.6.1 (a patched build), with the tensors as in Szász, Hornos, Marsman and Gali (Phys. Rev. B 88, 075202). Each is under its method's name: the screened hybrid HSE06; DD-PBE0, an unscreened hybrid with a share of 1/ε∞ = 0.184 of exact exchange (with ε∞ from r²SCAN in our DFT code); the meta-GGA r²SCAN; or the GGA PBEsol. With less exact exchange a trapped carrier tends to spread further. The cell has 156 sites, on r²SCAN's lattice from our DFT code, with the Γ point alone, a cutoff of 405 eV and the PAW files Fe_pv, Ga_d_GW, N and Si_GW. The starting structure and the spin came from an earlier search over sites, shapes and spins, in r²SCAN and HSE06 in our DFT code. HSE06 relaxed it at that spin, aiming at forces under 0.05 eV/Å. Each method was then made self-consistent at that one structure and spin, from HSE06's orbitals. To show the one k-point's error, which is probably smaller in the hybrids, PBEsol was also run on a 2×2×2 Monkhorst–Pack mesh. The contact term includes VASP's perturbative term for the core's polarisation at Fe and N, which VASP finds with a GGA's potential in every method. It leaves out the frozen core's polarisation at Ga and Si. No zero-field splitting is given, since this method can't give one for spins on heavier atoms or on separate anions. The calculation is scalar-relativistic, with no spin–orbit coupling, and so has no g shift and no orbital term. It has no vibrations either. Nuclear spins, moments and abundances are from EasySpin's table, after Stone (IAEA INDC(NDS)-0658 and 0650).", "lab_check": "For transition-metal guests' own nuclei, the method missed its check against 28 measured couplings: HSE06's median error in a coupling's size was 39%, with 8 within 30%. DD-PBE0's was 39%, r²SCAN's 51% and PBEsol's 48%. Even the 16 d³ and d⁵ ions of V to Fe, which have little orbital moment, were all too small in size in HSE06, by 30 to 57%. The 5 d⁷ and d⁸ ions of Co, Ni and Cu, whose orbital term is left out, were all too large, by 15 to 216%. For nuclei other than transition-metal guests' own, the method passed its check against 73 measured couplings of 45 centres: HSE06's median error in a coupling's size was 7%, with 65 within 30%. DD-PBE0's was 7%, r²SCAN's 10% and PBEsol's 19%. HSE06's median error in 16 measured quadrupole couplings' sizes was 8%, and 58 of 71 centres had the point group of their source's model. Signs weren't checked, and many of the measured values were read from abstracts or from others' tables. Another 8 measured centres have no finished calculation.", "known_error": "In tests in HSE06 on a few centres, the largest coupling of the atom with the most spin changed by up to 7% in a cell twice as large (5 centres, in SiC, AlN, Si₃N₄ and HfO₂), by up to 3% with a higher cutoff and finer grids (9 centres), and by under 1% when relaxed further (10). In the first two of those tests, weaker couplings changed by up to 11% and 6%. All of those were at the Γ point. For five more centres in smaller cells of InGaZnO₄, In₂O₃ and ZnO, three of them at a mean-value point, the higher cutoff and finer grids changed none by over 4%. In narrower gaps the spin reaches further, and the errors are larger: for Se⁺ in Si, in PBEsol, 512 sites on a mesh changed the nearest Si's coupling by about 20%, and a weaker one by over a factor of two. Each PAW file was tested on a few small radicals or free ions, against all-electron X2C in PySCF in the same functional, with the coupling's operator by our own code. Each isotope below has VASP's error in a for the worst test with s-like spin, and for the worst with pure p or d spin, whose a comes from polarisation alone, where there was such a test. Those errors are percentages of the all-electron HSE06 value, and a positive one lies on the side away from zero. With p or d spin, much of r²SCAN's and PBEsol's difference from HSE06 in a is this error in the core's treatment, so b and the atoms' spins compare the functionals more fairly. The field gradients weren't tested in that way. Quadrupole couplings of B, Zn, Ga, Ge and In may be somewhat off. Searching 61 defects again, with three times the random moves, found a lower state at 7 of their 183 stable charges (4%).", "definitions": "Couplings are for H = S·A·I, with the state's whole spin S, and include the sign of the isotope's magnetic moment. The isotropic part a is the contact term. The axial part b is half of the dipolar principal value of largest size, so an axial tensor has a + 2b along its axis and a − b across it. At g = 2, 28.0 MHz splits a line by 1 mT. Vzz is the electric field gradient's principal value of largest size, and η is |Vxx − Vyy|/|Vzz|. In the methods other than HSE06, b and Vzz are from the principal values whose axes lie nearest to HSE06's. An atom's spin is the net spin, in electrons, of all the space that is nearer to it than to any other atom, so a vacancy's is shared among its neighbours. The parts by angular momentum are those within its PAW sphere, which misses much of a diffuse orbital and can take in some of a neighbour's. Places are in Å from the defect's middle. They and the axes are in the Cartesian frame of the primitive cell below. A small v is a vacancy.", "notes": ["Spin lies in the d shell of Fe. Except in high-spin d⁵ and octahedral d³, the missing orbital term can change its couplings by up to a factor of three, or even their sign."], "structure_in_HSE06": {"in_words": "One Fe lies on a 4-fold site of Ga, with 4 N at 1.95 to 2.03 Å. One Si lies on a 4-fold site of Ga, with 4 N at 1.77 to 1.79 Å. Those two atoms are 3.18 Å apart.", "atoms_as_element_x_y_z_spin": ["Fe 0.80 1.38 0.00 4.14", "Si -0.80 -1.38 0.00 0.01", "N -0.82 0.29 -0.59 0.13", "N -2.25 -2.22 -0.58 0.01", "N 0.66 -2.21 -0.58 0.00", "N -0.79 -1.37 1.79 0.00", "N 2.40 0.47 -0.64 0.18", "N 0.79 3.23 -0.64 0.17", "N 0.80 1.39 1.96 0.17"]}, "spin_on_all_atoms_by_element": {"HSE06": {"Fe": 4.14, "Ga": 0.1, "N": 0.75, "Si": 0.01}, "DD-PBE0": {"Fe": 4.07, "Ga": 0.11, "N": 0.81, "Si": 0.01}, "r²SCAN": {"Fe": 4.0, "Ga": 0.11, "N": 0.88, "Si": 0.01}, "PBEsol": {"Fe": 3.83, "Ga": 0.16, "N": 0.99, "Si": 0.01}, "PBEsol on the mesh": {"Fe": 3.84, "Ga": 0.17, "N": 0.98, "Si": 0.01}}, "isotopes": {"⁵⁷Fe": {"I": "1/2", "γ/2π_MHz/T": 1.379, "natural_abundance_percent": 2.119, "tests_on_radicals": {"with pure d spin": {"all_electron_a_in_HSE06_MHz": -40.0, "VASP's_error_percent": {"HSE06": -3, "r²SCAN": 23, "PBEsol": 2}}}}, "²⁹Si": {"I": "1/2", "γ/2π_MHz/T": -8.465, "natural_abundance_percent": 4.6832, "tests_on_radicals": {"with s-like spin": {"all_electron_a_in_HSE06_MHz": -416, "VASP's_error_percent": {"HSE06": 1, "r²SCAN": -5, "PBEsol": 2}}, "with pure p spin": {"all_electron_a_in_HSE06_MHz": -145, "VASP's_error_percent": {"HSE06": 3, "r²SCAN": -15, "PBEsol": 8}}, "VASP's_error_in_b_in_HSE06_percent": -1}}, "⁶⁹Ga": {"I": "3/2", "γ/2π_MHz/T": 10.248, "Q_barn": 0.171, "natural_abundance_percent": 60.108, "tests_on_radicals": {"with s-like spin": {"all_electron_a_in_HSE06_MHz": 1783, "VASP's_error_percent": {"HSE06": -1, "r²SCAN": -3, "PBEsol": 0}}, "with pure p spin": {"all_electron_a_in_HSE06_MHz": -310, "VASP's_error_percent": {"HSE06": 22, "r²SCAN": 31, "PBEsol": 5}}, "VASP's_error_in_b_in_HSE06_percent": -2}}, "¹⁴N": {"I": "1", "γ/2π_MHz/T": 3.078, "Q_barn": 0.02044, "natural_abundance_percent": 99.632, "tests_on_radicals": {"with s-like spin": {"all_electron_a_in_HSE06_MHz": 127, "VASP's_error_percent": {"HSE06": 2, "r²SCAN": 13, "PBEsol": 5}}, "with pure p spin": {"all_electron_a_in_HSE06_MHz": 26.2, "VASP's_error_percent": {"HSE06": 6, "r²SCAN": 67, "PBEsol": 22}}, "VASP's_error_in_b_in_HSE06_percent": 3}}}, "about_the_shells": "No symmetry was imposed on the runs. The approximate point group has those of the crystal's operations that keep the nearby atoms within 0.07 Å (0.2 Å in a flexible network, if its bonds match), and the main spins and their couplings within 15%, in HSE06 or on a mesh if one was run. Spins and tensors are averaged over it, since the supercell and its k-point often have less symmetry than the defect. Where they split like nuclei by more than that, the group found is too low. A shell is the nuclei of one element that lie about as far from the defect's middle and whose principal values match within about 5% of the largest, by symmetry or by chance. Its values are their mean, and its place, neighbours and axis are those of one of them. Only the defect's own atoms, those with the most spin and the most strongly coupled are given, and none that lies nearly as close to the defect's image in the next cell. The values are for one frozen structure, whose spin can be gathered on fewer atoms than ESR finds. A real centre that hops or tunnels between like distortions shows their average, and one on another of the host's sites may differ.", "approximate_point_group": "C1", "shells": [{"nucleus": "⁵⁷Fe", "count": 1, "role": "the defect's own and the one with the most spin in HSE06", "place_Å": "0.80 1.38 0.00", "neighbours": "4 N at 1.95 to 2.03 Å", "spin_on_each_atom": {"HSE06": 4.142, "DD-PBE0": 4.074, "r²SCAN": 4.0, "PBEsol": 3.835, "PBEsol on the mesh": 3.836}, "spin_in_its_sphere_in_HSE06": {"s": 0.018, "p": 0.09, "d": 3.94}, "isotropic_a_MHz": {"HSE06": -15.2, "DD-PBE0": -14.3, "r²SCAN": -10.6, "PBEsol": -11.0, "PBEsol on the mesh": -11.0}, "core's_part_of_a_in_HSE06_MHz": -27.4, "axial_b_MHz": {"HSE06": -0.11, "DD-PBE0": -0.11, "r²SCAN": -0.12, "PBEsol": -0.13, "PBEsol on the mesh": -0.12}, "principal_values_in_HSE06_MHz": [-15.4, -15.1, -15.0], "axis_of_b_in_HSE06": "0.68 0.74 0.06"}, {"nucleus": "²⁹Si", "count": 1, "role": "the defect's own", "place_Å": "-0.80 -1.38 0.00", "from_the_nearest_atom_with_the_most_spin_Å": 3.18, "neighbours": "4 N at 1.77 to 1.79 Å", "spin_on_each_atom": {"HSE06": 0.01, "DD-PBE0": 0.011, "r²SCAN": 0.011, "PBEsol": 0.015, "PBEsol on the mesh": 0.015}, "spin_in_its_sphere_in_HSE06": {"s": 0.001, "p": 0.003, "d": 0.003}, "isotropic_a_MHz": {"HSE06": -1.97, "DD-PBE0": -2.19, "r²SCAN": -2.33, "PBEsol": -2.91, "PBEsol on the mesh": -3.42}, "axial_b_MHz": {"HSE06": -0.47, "DD-PBE0": -0.47, "r²SCAN": -0.46, "PBEsol": -0.46, "PBEsol on the mesh": -0.46}, "principal_values_in_HSE06_MHz": [-2.91, -1.66, -1.34], "axis_of_b_in_HSE06": "0.32 0.94 -0.14"}, {"nucleus": "⁶⁹Ga", "count": 1, "place_Å": "2.38 -1.35 0.01", "from_the_nearest_atom_with_the_most_spin_Å": 3.15, "neighbours": "4 N at 1.93 to 2.01 Å", "spin_on_each_atom": {"HSE06": 0.01, "DD-PBE0": 0.011, "r²SCAN": 0.011, "PBEsol": 0.015, "PBEsol on the mesh": 0.016}, "spin_in_its_sphere_in_HSE06": {"s": 0.002, "p": 0.004, "d": 0.004}, "isotropic_a_MHz": {"HSE06": 7.21, "DD-PBE0": 8.07, "r²SCAN": 8.32, "PBEsol": 11.7, "PBEsol on the mesh": 12.8}, "axial_b_MHz": {"HSE06": 0.98, "DD-PBE0": 1.04, "r²SCAN": 1.04, "PBEsol": 1.23, "PBEsol on the mesh": 1.21}, "principal_values_in_HSE06_MHz": [9.18, 6.64, 5.82], "axis_of_b_in_HSE06": "-0.11 0.94 -0.31", "quadrupole_coupling_eQVzz/h_MHz": {"HSE06": 15.2, "DD-PBE0": 15.0, "r²SCAN": 14.6, "PBEsol": 14.4, "PBEsol on the mesh": 14.2}, "η_in_HSE06": 0.05}, {"nucleus": "⁶⁹Ga", "count": 1, "place_Å": "-0.79 4.15 0.01", "from_the_nearest_atom_with_the_most_spin_Å": 3.2, "neighbours": "4 N at 1.95 Å", "spin_on_each_atom": {"HSE06": 0.01, "DD-PBE0": 0.011, "r²SCAN": 0.011, "PBEsol": 0.015, "PBEsol on the mesh": 0.016}, "spin_in_its_sphere_in_HSE06": {"s": 0.002, "p": 0.005, "d": 0.004}, "isotropic_a_MHz": {"HSE06": 6.69, "DD-PBE0": 7.38, "r²SCAN": 7.71, "PBEsol": 10.4, "PBEsol on the mesh": 11.6}, "axial_b_MHz": {"HSE06": 1.04, "DD-PBE0": 1.1, "r²SCAN": 1.11, "PBEsol": 1.32, "PBEsol on the mesh": 1.3}, "principal_values_in_HSE06_MHz": [8.77, 6.05, 5.26], "axis_of_b_in_HSE06": "0.78 -0.54 -0.30", "quadrupole_coupling_eQVzz/h_MHz": {"HSE06": -2.06, "DD-PBE0": -2.08, "r²SCAN": -2.06, "PBEsol": -2.18, "PBEsol on the mesh": -2.25}, "η_in_HSE06": 0.63}, {"nucleus": "⁶⁹Ga", "count": 1, "place_Å": "0.80 3.24 -2.60", "from_the_nearest_atom_with_the_most_spin_Å": 3.19, "neighbours": "4 N at 1.94 to 1.96 Å", "spin_on_each_atom": {"HSE06": 0.009, "DD-PBE0": 0.01, "r²SCAN": 0.01, "PBEsol": 0.014, "PBEsol on the mesh": 0.014}, "spin_in_its_sphere_in_HSE06": {"s": 0.002, "p": 0.005, "d": 0.003}, "isotropic_a_MHz": {"HSE06": 6.47, "DD-PBE0": 7.13, "r²SCAN": 7.57, "PBEsol": 10.1, "PBEsol on the mesh": 10.9}, "axial_b_MHz": {"HSE06": 1.06, "DD-PBE0": 1.13, "r²SCAN": 1.13, "PBEsol": 1.34, "PBEsol on the mesh": 1.34}, "principal_values_in_HSE06_MHz": [8.59, 5.75, 5.06], "axis_of_b_in_HSE06": "-0.01 -0.12 0.99", "quadrupole_coupling_eQVzz/h_MHz": {"HSE06": 4.83, "DD-PBE0": 4.88, "r²SCAN": 4.88, "PBEsol": 5.04, "PBEsol on the mesh": 5.09}, "η_in_HSE06": 0.28}, {"nucleus": "⁶⁹Ga", "count": 1, "place_Å": "2.40 0.47 -2.59", "from_the_nearest_atom_with_the_most_spin_Å": 3.18, "neighbours": "4 N at 1.94 to 1.96 Å", "spin_on_each_atom": {"HSE06": 0.009, "DD-PBE0": 0.01, "r²SCAN": 0.01, "PBEsol": 0.014, "PBEsol on the mesh": 0.014}, "spin_in_its_sphere_in_HSE06": {"s": 0.002, "p": 0.005, "d": 0.004}, "isotropic_a_MHz": {"HSE06": 6.05, "DD-PBE0": 6.69, "r²SCAN": 7.07, "PBEsol": 9.63, "PBEsol on the mesh": 10.3}, "axial_b_MHz": {"HSE06": 1.07, "DD-PBE0": 1.13, "r²SCAN": 1.14, "PBEsol": 1.36, "PBEsol on the mesh": 1.36}, "principal_values_in_HSE06_MHz": [8.19, 5.35, 4.62], "axis_of_b_in_HSE06": "-0.10 0.07 0.99", "quadrupole_coupling_eQVzz/h_MHz": {"HSE06": 5.46, "DD-PBE0": 5.56, "r²SCAN": 5.62, "PBEsol": 5.82, "PBEsol on the mesh": 5.9}, "η_in_HSE06": 0.57}, {"nucleus": "⁶⁹Ga", "count": 1, "place_Å": "2.39 4.15 0.00", "from_the_nearest_atom_with_the_most_spin_Å": 3.2, "neighbours": "4 N at 1.94 to 1.96 Å", "spin_on_each_atom": {"HSE06": 0.009, "DD-PBE0": 0.01, "r²SCAN": 0.011, "PBEsol": 0.014, "PBEsol on the mesh": 0.014}, "spin_in_its_sphere_in_HSE06": {"s": 0.002, "p": 0.005, "d": 0.004}, "isotropic_a_MHz": {"HSE06": 5.95, "DD-PBE0": 6.62, "r²SCAN": 6.92, "PBEsol": 9.51, "PBEsol on the mesh": 10.0}, "axial_b_MHz": {"HSE06": 1.02, "DD-PBE0": 1.08, "r²SCAN": 1.11, "PBEsol": 1.31, "PBEsol on the mesh": 1.29}, "principal_values_in_HSE06_MHz": [7.99, 5.29, 4.58], "axis_of_b_in_HSE06": "0.77 0.58 0.27", "quadrupole_coupling_eQVzz/h_MHz": {"HSE06": 3.12, "DD-PBE0": 3.2, "r²SCAN": 3.21, "PBEsol": 3.55, "PBEsol on the mesh": 3.42}, "η_in_HSE06": 0.99}, {"nucleus": "¹⁴N", "count": 1, "place_Å": "0.80 1.39 1.96", "from_the_nearest_atom_with_the_most_spin_Å": 1.96, "neighbours": "3 Ga at 1.94 to 1.96 Å and 1 Fe at 1.96 Å", "spin_on_each_atom": {"HSE06": 0.174, "DD-PBE0": 0.185, "r²SCAN": 0.197, "PBEsol": 0.213, "PBEsol on the mesh": 0.213}, "spin_in_its_sphere_in_HSE06": {"s": 0.01, "p": 0.107}, "isotropic_a_MHz": {"HSE06": 5.18, "DD-PBE0": 5.06, "r²SCAN": 6.5, "PBEsol": 4.58, "PBEsol on the mesh": 4.63}, "core's_part_of_a_in_HSE06_MHz": -1.62, "axial_b_MHz": {"HSE06": 1.01, "DD-PBE0": 1.02, "r²SCAN": 1.04, "PBEsol": 0.95, "PBEsol on the mesh": 0.95}, "principal_values_in_HSE06_MHz": [7.2, 4.18, 4.17], "axis_of_b_in_HSE06": "-0.03 -0.01 1.00", "quadrupole_coupling_eQVzz/h_MHz": {"HSE06": -0.73, "DD-PBE0": -0.72, "r²SCAN": -0.72, "PBEsol": -0.73, "PBEsol on the mesh": -0.74}, "η_in_HSE06": 0.19}], "agreement_between_methods": {"about": "Each is against HSE06. The overlap is 1 − Σ|s − s′|/Σ(|s| + |s′|) over all atoms, and is 1 where their spins are the same. The counts and the mean are over the shells above that have a principal value of 5 MHz or more in HSE06, and the mean is of the changes' sizes, in the principal value whose axis lies nearest to that of HSE06's largest.", "DD-PBE0": {"overlap_of_the_atoms'_spins": 0.99, "shells_with_the_same_sign_of_a": "7 of 7", "same_strongest_shell": true, "mean_change_in_the_largest_principal_value_percent": 8}, "r²SCAN": {"overlap_of_the_atoms'_spins": 0.97, "shells_with_the_same_sign_of_a": "7 of 7", "same_strongest_shell": true, "mean_change_in_the_largest_principal_value_percent": 17}, "PBEsol": {"overlap_of_the_atoms'_spins": 0.94, "shells_with_the_same_sign_of_a": "7 of 7", "same_strongest_shell": false, "mean_change_in_the_largest_principal_value_percent": 42}}, "host_crystal": {"space_group": "P6_3mc", "primitive_cell_Å": ["3.1839 0.0000 0.0000", "-1.5920 2.7574 0.0000", "0.0000 0.0000 5.1846"], "supercell_matrix": [[3, -1, 1], [-2, -3, 2], [1, -2, -2]], "nearest_image_Å": 12.6}, "run_times": ["a rough start in PBEsol or PBEsol+U, an HSE06 relaxation, and the couplings in HSE06 and then in the three other methods, and in PBEsol on a mesh, in VASP (156 atoms): 10,463 s on 32 vCPUs (AMD EPYC)."]}